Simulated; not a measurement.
{"formula": "RbNiMnS3", "space_group": "P2_1/m", "property": "magnetic ground state among collinear orders", "method": {"name": "r²SCAN", "program": "dft", "known_error": "On metals of V to Ni other than oxides and halides in our tests, it told rightly whether a magnet has a net moment or is an antiferromagnet in 82 of 96, made strong magnets' net moments 14% too large on average, and gave moments to 13 of 22 that have no magnetic order. Its competing phases and elements may have used any of our builds. Put on one zero, their energies agreed within 0.13 meV per atom in nine of ten, but about one magnetic run in fifty ended in another state."}, "notes": ["The moments are spins alone, and a site's is that within a sphere whose radius is about 0.4 of its atom's shortest bond.", "A label such as S1 counts that element's sites, in the structure's order.", "Plain r²SCAN's moments in the antiferromagnetic metals that we tested were about right where the measured ones are large, but 1 to 2 μB too high where those are about 2 μB or less. Plain r²SCAN also gives moments, small or large, to many metals that have no magnetic order.", "Without a U, r²SCAN can turn an insulating sulfide or selenide with moments into a metal, as r²SCAN did GaV₄S₈ in our tests, though most such metals had no gap in HSE06 either."], "caution": "Some of these results are doubtful; see the notes after them.", "values": {"magnetic_order": "antiferromagnetic", "kind_of_order_is_decided_in_this_method": true, "net_moment_μB_per_formula_unit": 0.0, "site_moments_μB": {"Ni": [1.12, -1.12], "Mn": [3.67, -3.67], "S1": [0.15, -0.15], "S2": [0.11, -0.11], "S3": [0.21, -0.21]}, "list_of_orders": [{"order": "the ground state's order (spins opposed in all of the Mn–Mn pairs at 3.46 Å, all at 7.49 Å and none at 7.68 Å)", "energy_meV_per_magnetic_atom": -95}, {"order": "spins opposed in all of the Mn–Mn pairs at 3.46 Å, none at 7.49 Å and none at 7.68 Å", "energy_meV_per_magnetic_atom": -94}, {"order": "parallel spins on Mn with Ni opposed", "energy_meV_per_magnetic_atom": -78}, {"order": "spins opposed in half of the Mn–Mn pairs at 3.46 Å, half at 7.49 Å and half at 7.68 Å", "energy_meV_per_magnetic_atom": -29}, {"order": "parallel spins", "energy_meV_per_magnetic_atom": 0}]}, "structure": {"cell": {"a": 8.648, "b": 3.561, "c": 9.415, "beta": 109.67}, "sites": [["Rb", "2e", 0.2025, 0.25, 0.2314], ["Ni", "2e", 0.0792, 0.25, 0.5939], ["Mn", "2e", 0.6517, 0.25, 0.1342], ["S", "2e", 0.1554, 0.25, 0.8471], ["S", "2e", 0.5214, 0.25, 0.8465], ["S", "2e", 0.8053, 0.25, 0.4685]], "relaxed_in": "r²SCAN", "starting_structure": "a calculated one from the Open Quantum Materials Database"}, "ground_state": {"method": "r²SCAN", "program": "dft", "energy_above_hull_meV_per_atom": 77}, "notes_on_the_results": {"notes": ["By their coarse meshes of k-points, the list's energies can be several meV off.", "Spins are parallel out to 2.56 Å, and opposed in all of the Mn–Ni pairs at 3.34 Å and in all of the Mn–Mn pairs at 3.46 Å.", "This is the lowest state found from 37 collinear starts. The list's distances and energies, per Ni or Mn atom, are from rougher runs with fewer k-points, on one structure close to the final one. With the two compared states relaxed and with the full k-points, this state lies 9.8 meV per Ni or Mn atom below the state whose large Mn spins are parallel. The list leaves out further states, from −21 up."]}}